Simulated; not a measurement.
{"formula": "SrGaAsO", "space_group": "P6_3mc", "property": "lattice thermal conductivity", "of": {"temperature_K": 600}, "method": {"name": "the phonons' Boltzmann equation with three-phonon, four-phonon and isotope scattering, and wave-like tunnelling between branches, on forces from r²SCAN", "program": "The DFT code, phono3py 4.13 and FourPhonon 1.3, with our own scripts for the force constants", "known_error": "In our test of r²SCAN near 300 K on 44 crystals that are bonded in three dimensions, it lay typically 13% above single crystals' measured values and 50% above polycrystals', and one in ten was off by a factor of 2."}, "notes": ["The crystal is taken as perfectly ordered, and any mixing of its elements on one kind of site, as in a solid solution, would usually lower the conductivity, and greatly if their masses differ widely.", "The conductivity is a mean over directions, for the perfect lattice as it is at 0 K, whether or not that survives to this temperature.", "The force constants were fitted to the forces in 108 randomly displaced supercells, with Born charges found by perturbation theory with r²SCAN.", "The strongest bonds set the cubic forces' share, which says little of a loosely held atom.", "The carriers' medians are weighted by the heat that each mode carries, and that of the free path needn't be the product of the other two. These medians follow whichever modes still carry the heat, so more scattering can raise them.", "The carriers' speed along a direction is only its part that way, and the figures that name no direction are of the mean.", "Branches are counted from the lowest at each wavevector.", "The phonons' mesh has 1,445 wavevectors, and a listed mode's share of the heat is that of all its equivalent wavevectors together. The modes nearest Γ also stand for the longer waves that the mesh misses, so their shares, and those of the lowest frequencies, depend on the mesh. The four-phonon rates are sampled at random, so the lifetime and share of a mode that is scattered mostly that way can be far off.", "Tunnelling between branches is in the conductivity, and is left out of the shares of the heat and of the medians.", "Wavevectors q are in the reciprocal axes of the conventional cell.", "The remaining notes are on the crystal's structure and ground state.", "The gap in r²SCAN is typically 20 to 30% too narrow, by our tests."], "caution": "Some of these results are doubtful; see the notes after them.", "structure": {"cell": {"a": 4.024, "c": 11.828}, "sites": [["Sr", "2b", "1/3", "2/3", 0], ["Ga", "2a", 0, 0, 0.2206], ["As", "2b", "1/3", "2/3", 0.2951], ["O", "2a", 0, 0, 0.0636]], "relaxed_in": "r²SCAN", "starting_structure": "a calculated one from the Alexandria database"}, "values": {"conductivity_W_per_m_K": 4.0, "conductivity_by_axis_W_per_m_K": {"a": 4.9, "b": 4.9, "c": 2.3}, "isotopically_pure_conductivity_W_per_m_K": 4.1, "conductivity_in_100_nm_grains_W_per_m_K": 3.2, "conductivity_by_axis_within_one_100_nm_grain_W_per_m_K": {"a": 3.8, "b": 3.8, "c": 1.8}, "frequency_below_which_heat_is_carried_in_100_nm_grains_cm-1": {"50%": 81, "90%": 153}, "percent_of_heat_by_the_lowest_three_branches_in_100_nm_grains": 45, "lattice_thermal_diffusivity_mm2_per_s": 2.1, "isochoric_heat_capacity_MJ_per_m3_K": 1.94, "heat_carriers": {"median_free_path_nm": 13, "median_speed_km_per_s": 2.3, "median_lifetime_ps": 5.7, "percent_of_heat_capacity_that_carries_half_the_heat": 3.1}, "heat_carriers_along_the_best_direction": {"median_speed_km_per_s": 1.7, "median_lifetime_ps": 5.5, "percent_of_heat_capacity_that_carries_half_the_heat": 2.2}, "heat_carriers_along_the_worst_direction": {"median_speed_km_per_s": 1.7, "median_lifetime_ps": 8.2, "percent_of_heat_capacity_that_carries_half_the_heat": 0.75}, "frequency_below_which_heat_is_carried_cm-1": {"50%": 69, "90%": 142}, "percent_of_heat_by_frequency_cm-1": {"0 to 25": 10, "25 to 50": 23, "50 to 75": 21, "75 to 100": 18, "100 to 125": 12, "125 to 150": 8, "150 to 175": 3, "175 to 200": 0, "200 to 225": 1, "over 225": 5}, "percent_of_heat_by_branch": {"1": 16, "2": 18, "3": 20, "4": 8, "5": 8, "6": 4, "7 to 24": 25}, "modes_that_carry_the_most_heat": [{"branch": 3, "at": "q = (1/17, 0, 0)", "equivalent_wavevectors": 6, "frequency_cm-1": 29, "speed_km_per_s": 5.1, "lifetime_ps": 42, "percent_of_heat": 5.1}, {"branch": 2, "at": "q = (1/17, 0, 0)", "equivalent_wavevectors": 6, "frequency_cm-1": 16, "speed_km_per_s": 2.8, "lifetime_ps": 86, "percent_of_heat": 3.0}, {"branch": 1, "at": "q = (1/17, 0, 1/5)", "equivalent_wavevectors": 12, "frequency_cm-1": 21, "speed_km_per_s": 2.6, "lifetime_ps": 44, "percent_of_heat": 2.5}, {"branch": 3, "at": "q = (1/17, 0, 1/5)", "equivalent_wavevectors": 12, "frequency_cm-1": 37, "speed_km_per_s": 4.7, "lifetime_ps": 13, "percent_of_heat": 2.5}, {"branch": 3, "at": "q = (1/17, 1/17, 0)", "equivalent_wavevectors": 6, "frequency_cm-1": 49, "speed_km_per_s": 4.7, "lifetime_ps": 21, "percent_of_heat": 1.7}, {"branch": 2, "at": "q = (1/17, 0, 1/5)", "equivalent_wavevectors": 12, "frequency_cm-1": 22, "speed_km_per_s": 2.7, "lifetime_ps": 25, "percent_of_heat": 1.5}, {"branch": 3, "at": "q = (1/17, 1/17, 1/5)", "equivalent_wavevectors": 12, "frequency_cm-1": 55, "speed_km_per_s": 4.4, "lifetime_ps": 9.6, "percent_of_heat": 1.2}, {"branch": 1, "at": "q = (1/17, 0, 0)", "equivalent_wavevectors": 6, "frequency_cm-1": 15, "speed_km_per_s": 2.7, "lifetime_ps": 34, "percent_of_heat": 1.2}], "heat_capacity_weighted_anharmonic_linewidth_percent_of_frequency": 2.3, "cubic_forces_at_classical_thermal_displacements_percent_of_harmonic": 27, "four_phonon_percent_of_heat_carrying_phonons_scattering": 16, "tunnelling_percent_of_conductivity": 2}, "ground_state": {"method": "r²SCAN", "program": "dft", "energy_above_hull_meV_per_atom": 0, "magnetic_order": "none"}, "notes_on_the_results": {"notes": ["The conductivity would be 23% higher without four-phonon scattering, and 4% lower in the relaxation-time approximation.", "Our own correction for the longest sound waves, which phono3py's mesh samples poorly, gives 8% of the conductivity.", "The grains' walls are taken to scatter every phonon. The conductivity in grains includes 0.10 W/(m K) of tunnelling, which was calculated again with the walls' scattering added to the modes' widths. The values by axis within one grain include tunnelling.", "By the fitted force constants, the lowest optical mode at Γ is 56 cm⁻¹, moving the atoms mostly perpendicular to c, with 34% of its kinetic energy on Ga, 32% on As and 30% on Sr; and the lowest mode of the waves that double the cell, at A, is 35 cm⁻¹, moving the atoms mostly perpendicular to c, with 34% of its kinetic energy on Sr, 30% on As and 29% on Ga. Under 40 cm⁻¹ the fit can be off by tens of cm⁻¹, and can hide a weak instability. A mode can be low because its atoms are heavy, so these shares needn't show which atom is held most loosely.", "A separate calculation of its harmonic spectrum, by frozen waves, found no imaginary mode at its own wavevectors."]}, "run_times": {"this_property": ["Drawing of randomly displaced supercells: 1 s on 4 vCPUs (Intel Xeon).", "r²SCAN single point, 82 runs: from 16 s (24 atoms, 16 k-points) to 44 s (40 atoms, 8 k-points) on 4 vCPUs (AMD EPYC), summing to 34 min.", "r²SCAN single point, 30 runs: from 9 s (32 atoms, 16 k-points) to 20 s (40 atoms, 24 k-points) on 16 vCPUs (AMD EPYC), summing to 6.3 min.", "r²SCAN DFPT permittivity and Born charges with their ground state (8 atoms, 147 k-points, 845-point k-mesh for the density and further k-points of its own for the field's response): 63 s on 16 vCPUs (AMD EPYC).", "phono3py and FourPhonon, phonon Boltzmann transport with three-phonon scattering and randomly sampled four-phonon processes, after a fit of force constants to given forces (8 atoms, 1,445 three-phonon q-points): 2.5 min on 16 vCPUs (AMD EPYC).", "Together these used 4.9 vCPU-hours."]}}